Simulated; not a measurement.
{"formula": "Ba5HfN4F2", "space_group": "Amm2", "property": "band gap under pressure", "method": {"name": "r²SCAN, from cells of slightly less and more volume with the shape and atoms relaxed, at 0 K", "program": "dft", "known_error": "In our tests of r²SCAN on nine mostly stiff crystals without moments, the gap's dE/d ln V was on average 1.0 eV from the measured one and its dE/dP 7 meV per GPa, though a soft crystal's error per GPa can be many times that."}, "notes": ["The slopes leave out spin–orbit coupling, which can change them.", "The remaining notes are on the crystal's structure and ground state.", "The gap in r²SCAN is typically 20 to 30% too narrow, by our tests."], "values": {"gap_slope_with_pressure_meV_per_GPa": 33.8, "gap_slope_with_log_volume_eV": -1.99, "least_direct_gap_slope_with_log_volume_eV": -1.95, "hydrostatic_bulk_modulus_GPa": 59.0}, "structure": {"cell": {"a": 7.793, "b": 10.548, "c": 6.421}, "sites": [["Ba", "2a", 0, 0, 0], ["Ba", "8f", 0.2791, 0.1803, 0.4905], ["Hf", "2b", 0.5, 0, 0.0134], ["N", "4c", 0.2825, 0, 0.2024], ["N", "4e", 0.5, 0.1596, 0.8236], ["F", "4d", 0, 0.2124, 0.7636]], "relaxed_in": "r²SCAN", "starting_structure": "a calculated one from the Alexandria database"}, "ground_state": {"method": "r²SCAN", "program": "dft", "energy_above_hull_meV_per_atom": 36, "band_gap_eV": 1.21, "band_gap_with_spin_orbit_eV": 1.2, "magnetic_order": "none"}, "notes_on_the_results": {"notes": ["With 2% less and more volume (steps of 0.02 in ln V), and the shape and atoms relaxed, the pressure changes by +1.22 and −1.14 GPa, which is a bulk modulus of 59.0 GPa. Each 1% of volume changes a by 0.32%, b by 0.43% and c by 0.24%.", "The r²SCAN gap changes by +40 meV when squeezed and by −39 meV when stretched, so dE/d ln V is −1.99 eV and dE/dP is 33.8 meV per GPa.", "The least direct gap changes by +39 meV when squeezed and by −39 meV when stretched, so its dE/d ln V is −1.95 eV and its dE/dP is 33.1 meV per GPa."]}, "run_times": {"this_property": ["r²SCAN relaxation in a fixed cell, 6 runs (12 atoms, 144 k-points): from 13 s (3 steps) to 39 s (5 steps) on 16 vCPUs, summing to 2.4 min.", "r²SCAN single point with band energies, 3 runs (12 atoms, 45 k-points, bands at 39 k-points): 29 to 30 s each on 4 vCPUs (Intel Xeon), summing to 89 s.", "Together these used 45 vCPU-minutes."]}}